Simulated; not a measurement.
{"formula": "CuRhSe2", "space_group": "P2_1/m", "property": "effective masses", "method": {"name": "r²SCAN without spin–orbit coupling or phonons, as the bare bands' conductivity masses, averaged over each edge's carriers at 300 K", "program": "The DFT code and BoltzTraP2 26.3.1", "known_error": "We have no test on the edges of a gap that may lie between d levels, whose masses depend strongly on the functional."}, "notes": ["A carrier's mass is the harmonic mean over directions.", "The distance to the next band is the least at one k-point, among the states within 0.1 eV of the edge.", "Coordinates of k are in the reciprocal axes of the conventional cell.", "The remaining notes are on the crystal's structure and ground state.", "r²SCAN puts Cu's and Ag's filled d levels too high, so such a compound's gap is typically 0.6 to 1.1 eV too narrow, and can close."], "caution": "Some of these results are doubtful; see the notes after them.", "values": {"electron_mass_mₑ": 0.31, "electron_masses_by_direction_mₑ": {"at 12° from the normal to the ab plane": 0.26, "along b": 0.31, "at 12° from a": 0.37}, "electron_density_of_states_mass_mₑ": 0.75, "effective_density_of_conduction_states_at_300_K_per_cm3": 1.6e+19, "conduction_bottom_at": "near k = (0.28, 0.31, −0.4)", "distance_to_the_next_conduction_band_eV": 0.75, "hole_mass_mₑ": 1.7, "hole_masses_by_direction_mₑ": {"at 8° from a": 1.3, "at 8° from the normal to the ab plane": 1.9, "along b": 2.3}, "hole_density_of_states_mass_mₑ": 4.3, "effective_density_of_valence_states_at_300_K_per_cm3": 2.3e+20, "valence_top_at": "near k = (0, 0.15, 0)", "distance_to_the_next_valence_band_eV": 0.07}, "structure": {"cell": {"a": 6.432, "b": 3.707, "c": 7.306, "beta": 107.27}, "sites": [["Cu", "2e", 0.1546, 0.25, 0.004], ["Rh", "2e", 0.7508, 0.25, 0.4884], ["Se", "2e", 0.134, 0.25, 0.6864], ["Se", "2e", 0.3439, 0.25, 0.3226]], "relaxed_in": "r²SCAN", "starting_structure": "a calculated one from the Alexandria database"}, "ground_state": {"method": "r²SCAN", "program": "dft", "energy_above_hull_meV_per_atom": 106, "magnetic_order": "none"}, "notes_on_the_results": {"notes": ["HSE06 puts the valence top at zone-boundary point k = (0, 0, 0.5), so the holes' masses may differ from these.", "The gap of these bands, 0.32 eV, is well under HSE06's with spin–orbit coupling, 0.77, but HSE06 can overstate the gaps of such compounds, so either may be the nearer."]}, "run_times": {"this_property": ["r²SCAN single point with band energies, 2 runs (8 atoms, 140 k-points): 11 s (bands at 1 k-point) and 19 s (bands at 95 k-points) on 4 vCPUs.", "r²SCAN single point with band energies, 4 runs (8 atoms, 140 k-points): from 9 s (bands at 290 k-points) to 13 s (bands at 248 k-points) on 16 vCPUs, summing to 46 s.", "BoltzTraP2, band interpolation and Boltzmann transport (8 atoms, 5 bands, 593 irreducible k-points): 8 s on 4 vCPUs (AMD EPYC).", "Together these used 15 vCPU-minutes."]}}